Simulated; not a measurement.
{"formula": "Tl3Cu2PdBr8", "space_group": "P-3m1", "property": "band gap", "method": {"name": "HSE06, without phonons or spin–orbit coupling", "program": "dft", "known_error": "In our tests HSE06 and r²SCAN disagreed on which magnets are half-metals, as on Co₂MnSi and Co₂FeSi, and we have no test of one spin's gap against measurement."}, "notes": ["HSE06 exaggerates a metal's splitting of the spins, and can make a half-metal of one that really has no such gap, or no moments.", "The calculation keeps the crystal's symmetry, so it could miss a gap that needs orbitals or charges to order, or atoms to pair.", "Spin–orbit coupling, which is left out, can open a gap in a partly filled 4d or 5d shell.", "The remaining notes are on the crystal's structure and ground state.", "r²SCAN binds monovalent Cu in halides too weakly against divalent Cu and the metal, by 0.3 to 0.5 eV for each Cu atom in our tests against measurement. So it makes the real CuCl, CuBr and CuI unstable, and halides with less Cu too stable.", "Without a U, r²SCAN+rVV10 can turn an insulating oxide or halide with moments into a metal.", "r²SCAN+rVV10 can give a metal moments that are too large, or that the real one lacks, and can choose the wrong order."], "caution": "Some of these results are doubtful; see the notes after them.", "structure": {"cell": {"a": 7.149, "c": 9.233}, "sites": [["Tl", "1a", 0, 0, 0], ["Tl", "2d", "1/3", "2/3", 0.3869], ["Cu", "2d", "1/3", "2/3", 0.8052], ["Pd", "1b", 0, 0, 0.5], ["Br", "2d", "1/3", "2/3", 0.0519], ["Br", "6i", 0.1635, 0.8365, 0.6754]], "relaxed_in": "r²SCAN+rVV10", "starting_structure": "a calculated one from the Alexandria database"}, "values": {"band_gap_eV": 0.0, "gap_of_one_spin_eV": 1.06, "sizes_of_the_largest_moments_within_atomic_spheres_μB": {"Pd": 0.7}}, "ground_state": {"method": "r²SCAN+rVV10", "program": "dft", "energy_above_hull_meV_per_atom": 57, "band_gap_eV": 0.0, "band_gap_with_spin_orbit_eV": 0.0, "magnetic_order": "ferromagnetic", "kind_of_order_is_decided_in_this_method": false}, "notes_on_the_results": {"notes": ["It is a half-metal in HSE06: the minority spin has a gap of 1.06 eV, with the Fermi level about 0.8 eV above the gap's lower edge.", "In r²SCAN+rVV10 it isn't a half-metal.", "HSE06's run for the gap ends with other moments than the ground state's: the net moment per formula unit goes from 0.55 to 1.00 μB.", "The remaining notes are on the crystal's structure and ground state.", "The magnetic order is undecided, since the lowest states are too close to rank with confidence."]}, "run_times": {"this_property": ["HSE06 single point with band energies (14 atoms, 36 k-points, bands at 5 k-points, spin-polarised): 3.1 min on 16 vCPUs (Intel Xeon).", "HSE06 single point with band energies (14 atoms, 36 k-points, bands at 5 k-points, spin-polarised): 85 s on 32 vCPUs (Intel Xeon).", "PBEsol+U single point, 6 runs (14 atoms, 9 k-points, spin-polarised): 8 to 13 s each on 4 vCPUs (Intel Xeon), summing to 69 s.", "PBEsol+U search for the lowest filling of the orbitals (14 atoms, 9 k-points, spin-polarised, light settings): 9 s on 4 vCPUs (Intel Xeon).", "Together these used 1.7 vCPU-hours."]}}